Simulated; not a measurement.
{"formula": "Ca5Al2Si2N8", "space_group": "Pbcn", "property": "phonon spectrum", "method": {"name": "harmonic phonons by finite displacements in r²SCAN", "program": "The DFT code for the forces and phonopy 4.13 for the interpolation, with our own scripts for the force constants and sums", "known_error": "In our tests of r²SCAN on insulators without moments, the highest optical frequency at Γ, without any longitudinal shift, was typically 1.3% from the measured one (91 crystals) and the entropy at 298 K 1.2% (62), with nine in ten within about 6 and 4%, but one soft polar mode was 30% too low."}, "notes": ["The force constants are from frozen waves at 8 distinct wavevectors, on a superlattice that is at least 12 Å across.", "The LO–TO splitting is from Born charges and ε∞ found by perturbation theory with r²SCAN.", "The optical frequencies at Γ are without the shift of the longitudinal modes.", "The sums over the modes are given whether or not the crystal survives to each temperature, and leave out anharmonicity and thermal expansion.", "An instability between the calculated wavevectors could be missed, as could a weak one to a uniform strain.", "The Debye temperature is that of a Debye spectrum with the same mean frequency, and can lie far from the usual one, which rests on the sound waves.", "The dispersion's lines are in the reciprocal axes of the conventional cell, and run from Γ up to the wave that doubles the primitive cell. A point with * is interpolated, which is least sure for the lowest branches, and can make a real mode imaginary. At ζ = 0 the longitudinal modes have their shift for that direction. Only the lowest and the highest modes are listed, and … stands for the rest.", "Wavevectors q are in the reciprocal axes of the conventional cell.", "The remaining notes are on the crystal's structure and ground state.", "The gap in r²SCAN is typically 20 to 30% too narrow, by our tests."], "structure": {"cell": {"a": 9.225, "b": 6.141, "c": 15.448}, "sites": [["Ca", "4c", 0, 0.1384, 0.25], ["Ca", "8d", 0.141, 0.1259, 0.5748], ["Ca", "8d", 0.1976, 0.1698, 0.8964], ["Al", "8d", 0.1451, 0.411, 0.737], ["Si", "8d", 0.0065, 0.4064, 0.4294], ["N", "8d", 0.0188, 0.4275, 0.8385], ["N", "8d", 0.0466, 0.1409, 0.4097], ["N", "8d", 0.1409, 0.4858, 0.0052], ["N", "8d", 0.2242, 0.1362, 0.7328]], "relaxed_in": "r²SCAN", "starting_structure": "a calculated one from the Materials Project"}, "values": {"has_imaginary_modes": false, "highest_frequency_cm-1": 992, "optical_frequencies_at_gamma_cm-1": [91, 96, 97, 105, 107, 110, 115, 117, 119, 133, 136, 137, 138, 139, 140, 143, 148, 151, 152, 153, 157, 164, 165, 165, 167, 170, 173, 174, 175, 181, 183, 186, 186, 188, 189, 191, 191, 191, 192, 197, 200, 201, 201, 205, 212, 215, 216, 221, 222, 223, 225, 227, 227, 237, 240, 241, 243, 243, 245, 245, 252, 252, 253, 261, 266, 267, 270, 270, 271, 273, 275, 276, 276, 279, 280, 284, 286, 292, 293, 299, 302, 304, 304, 304, 306, 308, 308, 314, 318, 321, 325, 330, 330, 331, 337, 343, 343, 343, 344, 346, 349, 354, 358, 374, 385, 385, 390, 392, 393, 394, 396, 403, 407, 412, 416, 417, 422, 425, 434, 439, 440, 444, 444, 447, 448, 448, 451, 451, 456, 456, 469, 470, 480, 491, 494, 506, 514, 524, 525, 534, 540, 542, 544, 558, 560, 564, 565, 566, 574, 575, 579, 584, 584, 601, 604, 605, 606, 607, 620, 620, 645, 646, 656, 656, 673, 675, 696, 714, 745, 783, 784, 801, 803, 803, 804, 819, 820, 827, 829, 850, 850, 850, 850, 852, 864, 869, 869, 873, 873, 878, 878, 891, 895, 899, 911, 912, 915, 937, 938, 948, 948], "highest_longitudinal_frequency_at_gamma_cm-1": 992, "frequencies_at_zone_boundary_cm-1": {"q = (0, 0, 1/2)": [48, 48, 55, 55, 97, 97, 109, 109, 109, 109, 129, 129, 130, 130, 132, 132, 138, 138, 142, 142, 149, 149, 159, 159, 160, 160, 165, 165, 169, 169, 176, 176, 180, 180, 186, 186, 190, 190, 192, 192, 197, 197, 199, 199, 205, 205, 209, 209, 216, 216, 220, 220, 227, 227, 234, 234, 241, 241, 243, 243, 246, 246, 252, 252, 255, 255, 258, 258, 267, 267, 269, 269, 278, 278, 281, 281, 283, 283, 288, 288, 292, 292, 296, 296, 300, 300, 306, 306, 310, 310, 314, 314, 327, 327, 328, 328, 338, 338, 341, 341, 344, 344, 346, 346, 363, 363, 385, 385, 386, 386, 395, 395, 402, 402, 406, 406, 415, 415, 418, 418, 424, 424, 430, 430, 444, 444, 447, 447, 454, 454, 455, 455, 463, 463, 502, 502, 502, 502, 515, 515, 520, 520, 541, 541, 541, 541, 546, 546, 567, 567, 575, 575, 588, 588, 590, 590, 594, 594, 601, 601, 619, 619, 631, 631, 646, 646, 674, 674, 683, 683, 748, 748, 784, 784, 801, 801, 803, 803, 821, 821, 838, 838, 850, 850, 850, 850, 868, 868, 871, 871, 875, 875, 881, 881, 897, 897, 909, 909, 914, 914, 937, 937, 948, 948], "q = (1/2, 0, 0)": [77, 77, 87, 87, 108, 108, 115, 115, 118, 118, 128, 128, 132, 132, 139, 139, 142, 142, 147, 147, 149, 149, 155, 155, 157, 157, 162, 162, 176, 176, 180, 180, 185, 185, 192, 192, 194, 194, 200, 200, 200, 200, 201, 201, 208, 208, 212, 212, 218, 218, 219, 219, 221, 221, 221, 221, 228, 228, 238, 238, 244, 244, 247, 247, 253, 253, 255, 255, 257, 257, 260, 260, 270, 270, 271, 271, 282, 282, 284, 284, 288, 288, 292, 292, 296, 296, 300, 300, 308, 308, 314, 314, 325, 325, 331, 331, 333, 333, 350, 350, 354, 354, 354, 354, 367, 367, 373, 373, 378, 378, 404, 404, 408, 408, 409, 409, 413, 413, 432, 432, 436, 436, 440, 440, 448, 448, 449, 449, 454, 454, 459, 459, 465, 465, 473, 473, 484, 484, 505, 505, 512, 512, 540, 540, 547, 547, 561, 561, 564, 564, 567, 567, 575, 575, 592, 592, 601, 601, 601, 601, 617, 617, 641, 641, 652, 652, 664, 664, 707, 707, 719, 719, 797, 797, 804, 804, 809, 809, 821, 821, 829, 829, 848, 848, 849, 849, 860, 860, 869, 869, 872, 872, 890, 890, 901, 901, 909, 909, 910, 910, 942, 942, 942, 942], "q = (1/2, 0, 1/2)": [95, 95, 95, 95, 101, 101, 101, 101, 125, 125, 125, 125, 136, 136, 136, 136, 142, 142, 142, 142, 155, 155, 155, 155, 165, 165, 165, 165, 175, 175, 175, 175, 181, 181, 181, 181, 192, 192, 192, 192, 204, 204, 204, 204, 210, 210, 210, 210, 217, 217, 217, 217, 226, 226, 226, 226, 240, 240, 240, 240, 241, 241, 241, 241, 256, 256, 256, 256, 258, 258, 258, 258, 267, 267, 267, 267, 281, 281, 281, 281, 290, 290, 290, 290, 297, 297, 297, 297, 310, 310, 310, 310, 331, 331, 331, 331, 345, 345, 345, 345, 356, 356, 356, 356, 364, 364, 364, 364, 398, 398, 398, 398, 405, 405, 405, 405, 414, 414, 414, 414, 441, 441, 441, 441, 451, 451, 451, 451, 456, 456, 456, 456, 469, 469, 469, 469, 502, 502, 502, 502, 522, 522, 522, 522, 545, 545, 545, 545, 574, 574, 574, 574, 587, 587, 587, 587, 596, 596, 596, 596, 628, 628, 628, 628, 660, 660, 660, 660, 713, 713, 713, 713, 800, 800, 800, 800, 812, 812, 812, 812, 844, 844, 844, 844, 851, 851, 851, 851, 871, 871, 871, 871, 895, 895, 895, 895, 909, 909, 909, 909, 942, 942, 942, 942], "q = (0, 1/2, 0)": [100, 100, 112, 112, 119, 119, 127, 127, 132, 132, 134, 134, 138, 138, 138, 138, 148, 148, 151, 151, 161, 161, 163, 163, 177, 177, 177, 177, 181, 181, 181, 181, 194, 194, 196, 196, 202, 202, 205, 205, 206, 206, 206, 206, 218, 218, 220, 220, 224, 224, 226, 226, 230, 230, 231, 231, 233, 233, 236, 236, 240, 240, 254, 254, 255, 255, 263, 263, 271, 271, 275, 275, 276, 276, 283, 283, 284, 284, 289, 289, 290, 290, 296, 296, 299, 299, 304, 304, 312, 312, 312, 312, 315, 315, 324, 324, 327, 327, 334, 334, 339, 339, 344, 344, 358, 358, 374, 374, 380, 380, 382, 382, 401, 401, 409, 409, 413, 413, 423, 423, 425, 425, 426, 426, 440, 440, 450, 450, 455, 455, 463, 463, 465, 465, 472, 472, 484, 484, 493, 493, 500, 500, 527, 527, 529, 529, 556, 556, 562, 562, 564, 564, 588, 588, 591, 591, 598, 598, 612, 612, 616, 616, 625, 625, 648, 648, 660, 660, 692, 692, 697, 697, 801, 801, 801, 801, 803, 803, 803, 803, 829, 829, 850, 850, 863, 863, 873, 873, 877, 877, 879, 879, 879, 879, 894, 894, 933, 933, 935, 935, 964, 964, 976, 976], "q = (1/2, 1/2, 0)": [106, 106, 107, 107, 124, 124, 128, 128, 131, 131, 132, 132, 141, 141, 143, 143, 148, 148, 155, 155, 161, 161, 163, 163, 167, 167, 172, 172, 184, 184, 187, 187, 187, 187, 195, 195, 199, 199, 203, 203, 205, 205, 212, 212, 216, 216, 217, 217, 230, 230, 232, 232, 235, 235, 237, 237, 239, 239, 241, 241, 251, 251, 253, 253, 254, 254, 260, 260, 271, 271, 274, 274, 276, 276, 277, 277, 285, 285, 286, 286, 288, 288, 293, 293, 294, 294, 295, 295, 306, 306, 314, 314, 318, 318, 328, 328, 338, 338, 341, 341, 349, 349, 353, 353, 360, 360, 362, 362, 377, 377, 379, 379, 384, 384, 394, 394, 408, 408, 419, 419, 425, 425, 430, 430, 432, 432, 452, 452, 459, 459, 460, 460, 463, 463, 469, 469, 487, 487, 509, 509, 525, 525, 528, 528, 539, 539, 550, 550, 558, 558, 563, 563, 574, 574, 590, 590, 602, 602, 602, 602, 620, 620, 627, 627, 648, 648, 663, 663, 689, 689, 696, 696, 801, 801, 801, 801, 802, 802, 803, 803, 829, 829, 849, 849, 864, 864, 870, 870, 875, 875, 880, 880, 892, 892, 901, 901, 928, 928, 930, 930, 961, 961, 968, 968], "q = (1/2, 1/2, 1/2)": [106, 106, 106, 106, 124, 124, 124, 124, 134, 134, 134, 134, 146, 146, 146, 146, 152, 152, 152, 152, 159, 159, 159, 159, 171, 171, 171, 171, 186, 186, 186, 186, 189, 189, 189, 189, 202, 202, 202, 202, 208, 208, 208, 208, 222, 222, 222, 222, 230, 230, 230, 230, 234, 234, 234, 234, 240, 240, 240, 240, 252, 252, 252, 252, 256, 256, 256, 256, 265, 265, 265, 265, 276, 276, 276, 276, 285, 285, 285, 285, 288, 288, 288, 288, 293, 293, 293, 293, 315, 315, 315, 315, 324, 324, 324, 324, 342, 342, 342, 342, 347, 347, 347, 347, 370, 370, 370, 370, 378, 378, 378, 378, 384, 384, 384, 384, 417, 417, 417, 417, 428, 428, 428, 428, 437, 437, 437, 437, 453, 453, 453, 453, 472, 472, 472, 472, 500, 500, 500, 500, 529, 529, 529, 529, 539, 539, 539, 539, 562, 562, 562, 562, 584, 584, 584, 584, 600, 600, 600, 600, 624, 624, 624, 624, 656, 656, 656, 656, 693, 693, 693, 693, 801, 801, 801, 801, 803, 803, 803, 803, 836, 836, 836, 836, 870, 870, 870, 870, 877, 877, 877, 877, 896, 896, 896, 896, 929, 929, 929, 929, 965, 965, 965, 965], "q = (0, 1/2, 1/2)": [106, 106, 106, 106, 121, 121, 121, 121, 134, 134, 134, 134, 141, 141, 141, 141, 149, 149, 149, 149, 160, 160, 160, 160, 180, 180, 180, 180, 186, 186, 186, 186, 196, 196, 196, 196, 202, 202, 202, 202, 208, 208, 208, 208, 217, 217, 217, 217, 226, 226, 226, 226, 229, 229, 229, 229, 233, 233, 233, 233, 245, 245, 245, 245, 254, 254, 254, 254, 275, 275, 275, 275, 279, 279, 279, 279, 286, 286, 286, 286, 294, 294, 294, 294, 302, 302, 302, 302, 309, 309, 309, 309, 321, 321, 321, 321, 333, 333, 333, 333, 345, 345, 345, 345, 368, 368, 368, 368, 380, 380, 380, 380, 407, 407, 407, 407, 417, 417, 417, 417, 431, 431, 431, 431, 434, 434, 434, 434, 462, 462, 462, 462, 470, 470, 470, 470, 489, 489, 489, 489, 511, 511, 511, 511, 540, 540, 540, 540, 571, 571, 571, 571, 586, 586, 586, 586, 604, 604, 604, 604, 622, 622, 622, 622, 655, 655, 655, 655, 694, 694, 694, 694, 801, 801, 801, 801, 803, 803, 803, 803, 837, 837, 837, 837, 870, 870, 870, 870, 878, 878, 878, 878, 887, 887, 887, 887, 934, 934, 934, 934, 970, 970, 970, 970]}, "dispersion_cm-1": {"(ζ, 0, 0)": {"ζ = 0": [0, 0, 0, 91, 96, 97, 105, 110, 115, 116, 117, 119, 133, 136, 137, 139, 139, "…", 915, 937, 938, 948, 948], "ζ = 1/4*": [40, 46, 76, 99, 102, 105, 106, 115, 116, 118, 119, 121, 123, 132, 137, "…", 914, 938, 939, 946, 946], "ζ = 1/2": [77, 77, 87, 87, 108, 108, 115, 115, 118, 118, 128, 128, 132, 132, 139, 139, 142, 142, 147, 147, 149, 149, 155, 155, 157, 157, 162, 162, 176, 176, "…", 901, 901, 909, 909, 910, 910, 942, 942, 942, 942]}, "(0, ζ, 0)": {"ζ = 0": [0, 0, 0, 91, 96, 97, 105, 107, 110, 115, 117, 119, 133, 136, 137, 139, 139, "…", 934, 938, 948, 948, 992], "ζ = 1/4*": [67, 69, 104, 105, 109, 111, 112, 112, 114, 119, 123, 129, 132, 136, 136, "…", 937, 954, 955, 959, 988], "ζ = 1/2": [100, 100, 112, 112, 119, 119, 127, 127, 132, 132, 134, 134, 138, 138, 138, 138, 148, 148, 151, 151, 161, 161, 163, 163, 177, 177, 177, 177, 181, 181, "…", 894, 894, 933, 933, 935, 935, 964, 964, 976, 976]}, "(0, 0, ζ)": {"ζ = 0": [0, 0, 0, 91, 97, 98, 105, 107, 110, 115, 117, 119, 133, 136, 137, 139, 139, "…", 915, 937, 938, 948, 948], "ζ = 1/4*": [24, 28, 50, 72, 80, 106, 107, 109, 113, 118, 121, 127, 132, 134, 134, "…", 915, 937, 938, 948, 948], "ζ = 1/2": [48, 48, 55, 55, 97, 97, 109, 109, 109, 109, 129, 129, 130, 130, 132, 132, 138, 138, 142, 142, 149, 149, 159, 159, 160, 160, 165, 165, 169, 169, "…", 897, 897, 909, 909, 914, 914, 937, 937, 948, 948]}}, "density_of_states": {"bin_width_cm-1": 50, "percent_of_modes": [0, 1, 8, 10, 11, 12, 8, 5, 7, 5, 4, 5, 4, 3, 1, 1, 5, 6, 3, 1]}, "mean_frequency_cm-1": 421, "mean_frequency_by_element_cm-1": {"Ca": 214, "Al": 441, "Si": 519, "N": 522}, "debye_temperature_of_the_mean_frequency_K": 808, "widest_gap_cm-1": 32, "branch_groups": [{"branches": 172, "range_cm-1": [0, 751], "kinetic_energy_percent": {"N": 41, "Ca": 35, "Al": 13, "Si": 11}}, {"branches": 32, "range_cm-1": [783, 992], "kinetic_energy_percent": {"N": 77, "Si": 18}}], "zero_point_energy_meV_per_atom": 78.4, "vibrational_free_energy_meV_per_atom": {"50 K": 78, "100 K": 77, "200 K": 71, "298 K": 57, "600 K": -17, "1000 K": -170}, "vibrational_entropy_J_per_K_mol_atoms": {"50 K": 0.5, "100 K": 3.1, "200 K": 9.9, "298 K": 16.2, "600 K": 30.4, "1000 K": 42.4}, "isochoric_heat_capacity_J_per_K_mol_atoms": {"50 K": 1.6, "100 K": 6.4, "200 K": 13.6, "298 K": 17.7, "600 K": 22.5, "1000 K": 24.0}, "isochoric_specific_heat_at_298_K_J_per_g_K": 0.711, "mean_on_site_force_constant_N_per_m": {"Ca": 125, "Al": 360, "Si": 543, "N": 275}, "rms_displacement_along_one_axis_at_298_K_Å": {"Ca": 0.08, "Al": 0.06, "Si": 0.057, "N": 0.075}, "rms_displacement_along_one_axis_at_0_K_Å": {"Ca": 0.048, "Al": 0.042, "Si": 0.04, "N": 0.055}, "rms_displacement_by_axis_at_298_K_Å": {"Ca": {"a": 0.082, "b": 0.078, "c": 0.08}, "Al": {"a": 0.061, "b": 0.057, "c": 0.062}, "Si": {"a": 0.057, "b": 0.059, "c": 0.054}, "N": {"a": 0.076, "b": 0.075, "c": 0.074}}}, "ground_state": {"method": "r²SCAN", "program": "dft", "energy_above_hull_meV_per_atom": 0, "magnetic_order": "none"}, "notes_on_the_results": {"notes": ["The zone's boundary is listed only where a wave doubles the cell. The softest mode there has 48% of its kinetic energy on Ca, 26% on N, 14% on Al and 12% on Si, and moves the atoms mostly along a."]}, "run_times": {"this_property": ["r²SCAN single point, 237 runs: from 25 s (68 atoms, 32 k-points) to 3.9 min (136 atoms, 16 k-points) on 16 vCPUs, summing to 7.7 h.", "r²SCAN DFPT permittivity and Born charges with their ground state (68 atoms, 12 k-points, further k-points of its own for the field's response): 69 s on 16 vCPUs (AMD EPYC).", "phonopy, phonon spectrum and thermal properties from given force constants (68 atoms): 21 s on 4 vCPUs (AMD EPYC).", "phonopy, phonon density of states from given force constants (68 atoms): 6 s on 4 vCPUs (AMD EPYC).", "phonopy, phonon dispersion from given force constants (68 atoms): 5 s on 4 vCPUs (AMD EPYC).", "Together these used 124 vCPU-hours."]}}